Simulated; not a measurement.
{"formula": "La5Sn2OSe", "space_group": "P4/mmm", "property": "plasma frequency and Fermi velocity", "method": {"name": "r²SCAN+rVV10", "program": "The DFT code and BoltzTraP2 26.3.1", "known_error": "In our tests on 28 metals, its plasma frequencies missed the measured ones by 13% in the median and were mostly too high, most of all in the magnets Fe and FeSn, at 1.7 and 2.6 times the measured."}, "notes": ["BoltzTraP2 interpolated the bands from 528 irreducible k-points. The sums over the Fermi surface are at 300 K, without spin–orbit coupling. The plasma frequency is Drude's, unscreened. All electrons are taken to have one mean free path λ, which isn't calculated. Correlations that make electrons heavier are left out.", "These are the figures of the magnetic order that is given, and can change much with that order."], "caution": "The crystal's structure or ground state is in some doubt; see the notes after the results.", "values": {"plasma_frequency_eV": 2.29, "rms_fermi_velocity_1e5_m_per_s": 3.11, "resistivity_times_mean_free_path_1e-16_ohm_m2": 32.1, "lowest_plasma_frequency_eV": 1.48, "highest_plasma_frequency_eV": 2.6, "resistivity_times_mean_free_path_along_best_axis_1e-16_ohm_m2": 26.7, "resistivity_times_mean_free_path_along_worst_axis_1e-16_ohm_m2": 54.2, "spin_polarisation_of_current_percent": -4}, "structure": {"cell": {"a": 4.742, "c": 11.916}, "sites": [["La", "1a", 0, 0, 0], ["La", "2e", 0, 0.5, 0.5], ["La", "2h", 0.5, 0.5, 0.2437], ["Sn", "2g", 0, 0, 0.2852], ["O", "1d", 0.5, 0.5, 0.5], ["Se", "1c", 0.5, 0.5, 0]], "relaxed_in": "r²SCAN+rVV10", "starting_structure": "a calculated one from the Alexandria database"}, "ground_state": {"method": "r²SCAN+rVV10", "program": "dft", "energy_above_hull_meV_per_atom": 84, "magnetic_order": "ferromagnetic", "kind_of_order_is_decided_in_this_method": false}, "notes_on_the_results": {"notes": ["The plasma frequency is 2.60 eV in the ab plane and 1.48 along c, with a root mean square of 2.29.", "The resistivity times λ is 26.7 × 10⁻¹⁶ Ω m² in the ab plane and 54.2 along c, with a harmonic mean of 32.1.", "The mean plasma frequency is 1.58 eV for the majority spin and 1.65 eV for the minority spin, which add in squares. In these sums the two spins have 0.30 and 0.31 states per eV and atom, with root-mean-square velocities of 3.08 and 3.14 × 10⁵ m/s. With one relaxation time, the current's spin polarisation is 4%, in favour of the minority spin.", "The remaining notes are on the crystal's structure and ground state.", "The magnetic order is undecided, since the lowest states are too close to rank with confidence. DFT often gives a metal weak moments that the real one lacks, so this one's may not be real."]}, "run_times": {"this_property": ["r²SCAN+rVV10 single point with band energies, 7 runs (9 atoms, 384 k-points, spin-polarised): from 21 s (bands at 40 k-points) to 56 s (bands at 528 k-points) on 16 vCPUs (AMD EPYC), summing to 4.2 min.", "BoltzTraP2, band interpolation and Boltzmann transport, 4 runs (9 atoms): from 3 s (14 bands, 40 irreducible k-points) to 7 s (15 bands, 528 irreducible k-points) on 4 vCPUs (AMD EPYC), summing to 20 s.", "Together these used 69 vCPU-minutes."]}}